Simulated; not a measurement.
{"formula": "HgCdSeS", "space_group": "R3m", "property": "point defect", "of": {"defect": "Li on Hg's site"}, "method": {"name": "HSE06 supercell at one k-point, with the atoms held where r²SCAN+rVV10 left them after a search in PBEsol, and corrected for its size", "program": "VASP 6.6.1, with our DFT code for the band gap and the permittivities, and pydefect 0.10.1 for the correction"}, "notes": ["Only the nearest neighbours are listed, so longer bonds may be left out.", "A shallow level's depth isn't the hybrid's own, since the model takes its mass and permittivity from the study in r²SCAN.", "The remaining notes are on the crystal's structure and ground state.", "The ground state's two gaps alone don't show whether spin–orbit coupling has inverted the bands."], "caution": "Some of these results are doubtful; see the notes after them.", "structure": {"cell": {"a": 4.239, "c": 20.782}, "sites": [["Hg", "3a", 0, 0, 0], ["Cd", "3a", 0, 0, 0.4917], ["Se", "3a", 0, 0, 0.6192], ["S", "3a", 0, 0, 0.1227]], "relaxed_in": "r²SCAN+rVV10", "starting_structure": "a calculated one from the Alexandria database"}, "values": {"host_band_gap_eV": 0.69, "stable_charges": [0, -1], "transition_levels": [{"charges": "0/-1", "above_valence_band_eV": 0.03, "below_conduction_band_eV": 0.66, "kind": "shallow acceptor"}]}, "ground_state": {"method": "r²SCAN+rVV10", "program": "our DFT code", "energy_above_hull_meV_per_atom": 37, "magnetic_order": "none"}, "notes_on_the_results": {"notes": ["Charges from +1 to −1 were calculated, in a supercell of 48 atoms whose images lie 11.2 Å apart. There, at one mean-value k-point, away from Γ, VASP relaxed ten defect structures with PBEsol, and then, with r²SCAN+rVV10, the best at each charge that the defect held. A relaxation stops, often at its first step in the second functional, once it is predicted to gain under 4 meV more in the first or 8 meV in the second, and that gain is counted. One that runs out of steps may have up to 50 meV left. The size correction (after Kumagai and Oba) uses a static permittivity of 13.1 to 15.6 by axis, from our DFT code's perturbation theory with r²SCAN. That functional gives this crystal a direct gap of only 0.21 eV, so the permittivity is a rough one, from a coarse k-mesh that avoids the points of high symmetry.", "VASP then ran HSE06 on two of the defect's structures and on the perfect cell, with the atoms held. Those are the states that were stable in r²SCAN or might become so, and the hybrid hasn't tested any other charge. The valence-band top is the perfect cell's highest level, moved by r²SCAN's step from its k-point to the true top, and the gap of 0.7 eV is HSE06's by our DFT code. These values leave out spin–orbit coupling, which narrows the ground state's gap by 0.08 eV.", "As the Fermi level rises through the gap, the defect's charge goes from 0 to −1. (0/−1) is shallow: no deeper state of its hole was found, and a hydrogen-like model with a calculated band mass of 0.51 free-electron masses binds it by roughly 0.032 eV. No positive state was found to be stable in the gap.", "Counting from the valence-band top, the study from r²SCAN+rVV10's energies, in the same gap, has (0/−1) shallow, about 0.032 eV from the valence-band top by a hydrogen-like model.", "At a charge of −1, it has 1 S at 2.35 Å and 3 Se at 2.51 Å, where Hg had 1 S at 2.55 Å and 3 Se at 2.64 Å.", "In HSE06 some of the charge is in a band at a charge of 0, so that state is left out.", "These further numbers aren't settled. A state at a charge of 0 isn't counted, since some of the charge is in a band. If it is counted, then by HSE06's own states, at 0 and −1, (0/−1) lies 0.01 eV above the valence-band top. The energy of so spread a hole depends on the cell. At its one k-point, the perfect crystal's highest filled level lies 0.19 eV below the valence-band top, and the hole gains up to 0.10 eV by exchange with itself.", "The remaining notes are on the crystal's structure and ground state.", "In r²SCAN+rVV10, a gap as narrow as this crystal's is often half the real one, or less."], "on_the_method": {"known_error": "Only two deep acceptors' levels were checked, which were 0.06 and 0.13 eV deeper than measured."}}, "run_times": {"this_property": ["Our DFT code, r²SCAN single point, 2 runs (4 atoms): 6 s (108 k-points) and 12 s (392 k-points) on 4 vCPUs (AMD EPYC).", "Our DFT code, r²SCAN single point with band energies, 4 runs (4 atoms, 242 k-points): from 7 s (bands at 12 k-points) to 20 s (bands at 150 k-points) on 4 vCPUs (AMD EPYC), summing to 45 s.", "Our DFT code, HSE06 single point with band energies, 2 runs (4 atoms, 196 k-points): 29 s (bands at 1 k-point) and 58 s (bands at 3 k-points) on 16 vCPUs (AMD EPYC).", "Our DFT code, r²SCAN single point with band energies (4 atoms, 196 k-points, bands at 4 k-points): 8 s on 4 vCPUs (Intel Xeon Platinum 8488C).", "Our DFT code, r²SCAN DFPT permittivity and Born charges with their ground state (4 atoms, 108 k-points): 4.6 min on 4 vCPUs (Intel Xeon Platinum 8259CL).", "Our DFT code, r²SCAN DFPT Γ-point phonons with their ground state (4 atoms, 108 k-points): 3.9 min on 4 vCPUs (Intel Xeon 6975P-C).", "pydefect, finite-size charge corrections, 10 runs: 2 to 3 s each on 4 vCPUs (AMD EPYC), summing to 22 s.", "Its runs, timed or not, include those on the perfect crystal, and the semilocal search for the defect's structures."]}}